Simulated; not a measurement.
{"formula": "Ca3Ni2Ge3", "space_group": "Cmcm", "property": "electric field gradients and quadrupole couplings", "method": {"name": "r²SCAN", "program": "our DFT code", "known_error": "In our tests on 74 crystals, 83 quadrupole couplings of various elements lay typically 10% from the measured ones, and within 25% four times in five, though small ones can be far off."}, "notes": ["The gradients are for atoms at rest. Vzz is the tensor's principal value of largest size. A coupling is the size of eQVzz/h, for the isotope's tabulated quadrupole moment Q (Stone, IAEA, INDC(NDS)-0833, 2021). A site's number counts its element's sites in the structure's order.", "The gradient at Ni is less sure than the known error says. In our repeats of gradients over 0.3 × 10²¹ V/m² that passed our other checks, our DFT code's and VASP's sizes differed by over a quarter at 17 of 48 sites of Ni and 12 of 44 of Ir, against 4% of all others."], "caution": "Some of these results are doubtful; see the notes after them.", "structure": {"cell": {"a": 4.211, "b": 10.673, "c": 14.119}, "sites": [["Ca", "4c", 0, 0.1332, 0.25], ["Ca", "8f", 0, 0.4213, 0.1097], ["Ni", "8f", 0, 0.2869, 0.5954], ["Ge", "4c", 0, 0.8285, 0.25], ["Ge", "8f", 0, 0.139, 0.0391]], "relaxed_in": "r²SCAN", "starting_structure": "a calculated one from the Alexandria database"}, "values": {"sites": {"Ca1": {"Vzz_1e21_V_per_m2": -1.56, "asymmetry": 0.08, "Vzz_axis": "along c (towards a neighbouring Ge)", "isotope": "43Ca", "quadrupole_coupling_size_MHz": 1.54, "highest_NQR_line_MHz": 0.329}, "Ca2": {"Vzz_1e21_V_per_m2": 0.87, "asymmetry": 0.73, "Vzz_axis": "towards a neighbouring Ni", "isotope": "43Ca", "quadrupole_coupling_size_MHz": 0.856, "highest_NQR_line_MHz": 0.173}, "Ni": {"Vzz_1e21_V_per_m2": 1.9, "asymmetry": 0.35, "isotope": "61Ni", "quadrupole_coupling_size_MHz": 7.46, "highest_NQR_line_MHz": 3.8}, "Ge1": {"Vzz_1e21_V_per_m2": 1.85, "asymmetry": 0.27, "isotope": "73Ge", "quadrupole_coupling_size_MHz": 8.79, "highest_NQR_line_MHz": 1.46}, "Ge2": {"Vzz_1e21_V_per_m2": 11.0, "asymmetry": 0.68, "isotope": "73Ge", "quadrupole_coupling_size_MHz": 51.9, "highest_NQR_line_MHz": 8.32}}}, "ground_state": {"method": "r²SCAN", "program": "our DFT code", "energy_above_hull_meV_per_atom": 36, "magnetic_order": "none"}, "notes_on_the_results": {"notes": ["At Ni, Ge1 and Ge2, a coarser mesh of k-points may change the gradient by up to a quarter, or by 0.04 × 10²¹ V/m² where it is small."]}, "run_times": {"this_property": ["Our DFT code, r²SCAN single point with electric field gradients, 2 runs (16 atoms): 19 s (288 k-points) and 27 s (648 k-points) on 16 vCPUs (AMD EPYC)."]}}